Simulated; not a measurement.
{"formula": "Tl5Rh2Cl12", "space_group": "C2/m", "property": "orbital make-up of the electronic states", "method": {"name": "r²SCAN+rVV10, with Löwdin's projections of the states", "program": "our DFT code", "known_error": "In our tests on 61 crystals, our DFT code and VASP agreed within 0.05 eV on a centre and 1 point on a share nine times in ten, but another choice of orbitals often changes a share by 10 to 60% of itself, and typically moves a centre by 0.1 eV, or by 0.3 for an early metal's d and 0.7 for a metal's p."}, "notes": ["Our DFT code projects the states on free atoms' orbitals, made orthogonal by Löwdin's method, and our own script averages over energy, so counts and shares are approximate.", "A shell's centre is the mean energy of the middle 80% of its filled states, over all its element's atoms, and its marks are the means around their 10% and 90% points. Its count includes its share of the bonds, so a formally empty shell has one too.", "Energies are from the Fermi level, and states are counted down to −12 eV, or −17 for Tl 6s, Tl 6p and Cl 3p. A shell may have gaps between its marks, so its centre is a mean and needn't be a level. Weight in a distant band can pull a mark far out, and the centre too.", "Densities of states are of both spins, and are converged to about 5%, except beside narrow peaks and in dips. Those at the Fermi level are averaged over about 0.1 eV, so beside a steep edge they take in its tail.", "The rest of the states lies in shells that aren't named, such as most elements' outer s, or in no orbital, as between the atoms. Most metals' empty p shells aren't projected on, so their neighbours' counts and shares take in part of that weight.", "These states are calculated without spin–orbit coupling, which would split Tl 6p.", "The remaining notes are on the crystal's structure and ground state.", "The crystal's structure is within 0.1 Å of space group Immm.", "Without a U, r²SCAN+rVV10 can turn an insulating oxide or halide with moments into a metal.", "r²SCAN+rVV10 can give a metal moments that are too large, or that the real one lacks, and can choose the wrong order."], "caution": "The crystal's structure or ground state is in some doubt; see the notes after the results.", "structure": {"cell": {"a": 17.502, "b": 7.309, "c": 8.66, "beta": 119.58}, "sites": [["Tl", "2a", 0, 0, 0], ["Tl", "4i", 0.2641, 0, 0.0086], ["Tl", "4i", 0.2667, 0, 0.5259], ["Rh", "4h", 0, 0.2568, 0.5], ["Cl", "4i", -0.0001, 0, 0.675], ["Cl", "4i", 0.5001, 0, 0.3171], ["Cl", "8j", 0.1529, 0.2519, 0.6528], ["Cl", "8j", 0.1282, 0.2453, 0.1271]], "relaxed_in": "r²SCAN+rVV10", "starting_structure": "a calculated one from the Alexandria database"}, "values": {"filled_shells": {"Tl 6s": {"electrons_per_atom": 1.8, "centre_eV": -4.56, "lower_mark_eV": -6.8, "upper_mark_eV": -1.7}, "Tl 6p": {"electrons_per_atom": 0.9, "centre_eV": null, "lower_mark_eV": null, "upper_mark_eV": -2.3}, "Rh 4d": {"electrons_per_atom": 7.7, "centre_eV": -3.14, "lower_mark_eV": -6.0, "upper_mark_eV": -1.2}, "Cl 3p": {"electrons_per_atom": 5.3, "centre_eV": -3.67, "lower_mark_eV": -6.0, "upper_mark_eV": -1.9}}, "states_at_the_fermi_level_per_eV_per_atom": 0.11, "mean_states_per_eV_per_atom_in_ranges_from_the_fermi_level": {"−1.5 to 0 eV": 0.24, "−0.3 to 0 eV": 0.17, "0 to 0.3 eV": 0.22, "0 to 1.5 eV": 0.32}, "shares_at_the_fermi_level_percent": {"Cl 3p": 41, "Rh 4d": 26, "Tl 6s": 22, "Tl 6p": 5, "the rest": 6}, "states_at_the_fermi_level_per_eV_per_atom_of_its_element": {"Tl 6s": 0.09, "Tl 6p": 0.019, "Rh 4d": 0.26, "Cl 3p": 0.068}}, "ground_state": {"method": "r²SCAN+rVV10", "program": "our DFT code", "energy_above_hull_meV_per_atom": 84, "magnetic_order": "antiferromagnetic", "kind_of_order_is_decided_in_this_method": false}, "notes_on_the_results": {"notes": ["Part of Tl 6p lies far down, among the s bands, which pull its lower mark down to −15.8 eV, and can pull its centre too, which comes out at −6.51 eV, so neither is given as a value.", "Within 1.5 eV of the Fermi level the density of states, per eV and atom and averaged over about 0.1 eV, is highest (0.68) at +1.20 eV. It stays above half of that from +0.93 to +1.33 eV. Unaveraged, it is under 0.002, as in a gap or a very light band, from about −0.76 to −0.31 eV.", "The remaining notes are on the crystal's structure and ground state.", "The crystal's relaxation moved far from the starting structure.", "The magnetic order is undecided, since the lowest states are too close to rank with confidence."]}, "run_times": {"this_property": ["Our DFT code, r²SCAN+rVV10 single point with density of states (38 atoms, 60 k-points, 360-point k-mesh for the density of states, spin-polarised): 5.1 min on 16 vCPUs (AMD EPYC)."]}}